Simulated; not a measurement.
{"formula": "Rb2MoO4", "space_group": "C2/m", "property": "quasiparticle band gap", "method": {"name": "G₀W₀ from r²SCAN, without phonons or spin–orbit coupling, but for the values that name the coupling", "program": "dft", "known_error": "In our tests on 47 oxides of early transition metals, G₀W₀ from r²SCAN was nearly always too wide: by 0.3 eV on average against ten band gaps, and by 1.2 against 37 edges of absorption. With Ti, V or Cr that is probably partly because our basis is incomplete."}, "notes": ["The quasiparticles' weights and the gaps between the same states are interpolated between the mesh's points, where other states can leak into them, and so are only rough.", "For the gap with spin–orbit coupling, each band edge is moved as the coupling moves it in r²SCAN.", "Excitons absorb light below this gap: by some tens of meV in a covalent semiconductor, by up to several tenths of an eV in an oxide, and by 1 to 4 eV where molecular ions or separate groups, such as NO₂⁻ or VO₄³⁻, hold them.", "The DFT code gives the quasiparticle levels, and our own scripts extrapolate them in plane waves and k-points and interpolate them onto a denser mesh of k-points.", "Coordinates of k are in the reciprocal axes of the conventional cell."], "structure": {"cell": {"a": 12.849, "b": 6.233, "c": 7.853, "beta": 115.66}, "sites": [["Rb", "4i", 0.012, 0, 0.2381], ["Rb", "4i", 0.3441, 0, 0.2547], ["Mo", "4i", 0.3258, 0, 0.7783], ["O", "4i", 0.1754, 0, 0.6282], ["O", "4i", 0.4093, 0, 0.6483], ["O", "8j", 0.1421, 0.2682, 0.078]], "relaxed_in": "r²SCAN", "starting_structure": "a measured one from the Crystallography Open Database"}, "values": {"band_gap_eV": 7.36, "gap_type": "indirect", "valence_top_at": "zone-boundary point k = (1, 0, −0.5)", "conduction_bottom_at": "Γ", "least_direct_gap_eV": 7.51, "least_direct_gap_at": "Γ", "numerical_error_eV": 0.1, "quasiparticle_weight_at_valence_top": 0.77, "quasiparticle_weight_at_conduction_bottom": 0.87, "gap_between_the_same_states_in_r²SCAN_eV": 5.42, "gap_between_the_same_states_with_bare_exchange_eV": 14.0, "band_gap_with_spin_orbit_eV": 7.36, "least_direct_gap_with_spin_orbit_eV": 7.51}, "ground_state": {"method": "r²SCAN", "program": "dft", "energy_above_hull_meV_per_atom": 0, "band_gap_eV": 4.89, "magnetic_order": "none"}, "notes_on_the_results": {"notes": ["In r²SCAN the conduction-band bottom lies elsewhere, at the zone-boundary point k = (0, 0, 0.5). G₀W₀ puts the band there 0.22 eV above its own bottom.", "G₀W₀ changes the order of the bands at the bottom's k-point: another state there starts 0.51 eV lower in r²SCAN, but G₀W₀ lifts it further.", "On 27 k-points, with the screening and the empty bands cut off at 100 eV, G₀W₀'s gap is an unconverged 6.74 eV. Extrapolating the mesh, from 12 and 27 points, changes that by 0.00 eV. Extrapolating the basis, by runs with harder PAW files and cutoffs of up to 260 eV on a coarser mesh, and by a remainder that is fitted to higher cutoffs in small cells, changes it by +0.62 eV. An edge lies between the mesh's points, where the correction is interpolated. The numerical error is about ±0.10 eV, mostly from the basis.", "Spin–orbit coupling changes r²SCAN's gap by under 0.02 eV."]}, "run_times": {"this_property": ["G₀W₀@r²SCAN quasiparticle energies with their ground state, 4 runs (14 atoms): from 15 s (3 k-points, 700 bands, 100 eV screening cutoff) to 65 s (3 k-points, 1,420 bands, 165 eV screening cutoff) on 4 vCPUs (Intel Xeon), summing to 2.6 min.", "G₀W₀@r²SCAN quasiparticle energies with their ground state, 2 runs (14 atoms): 38 s (3×3×3 k-mesh, 700 bands, 100 eV screening cutoff) and 51 s (3 k-points, 2,754 bands, 260 eV screening cutoff) on 16 vCPUs (Intel Xeon).", "r²SCAN single point with band energies (14 atoms, 36 k-points, bands at 12 k-points): 11 s on 4 vCPUs (Intel Xeon).", "r²SCAN+SOC single point with band energies (14 atoms, 36 k-points, with a search for the band edges over many further k-points): 18 s on 16 vCPUs (Intel Xeon).", "Together these used 40 vCPU-minutes."]}}